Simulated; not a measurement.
{"material": "amorphous SiO₂/largely crystalline HfO₂ with an oxide layer of 75% W and 25% Nb", "family": "dipole layers between amorphous silica and largely crystalline hafnia", "design": {"dopant": "W", "codopant": "Nb", "share": 25}, "added_cations_1e14_per_cm2": {"Nb": 1.81, "W": 5.44}, "method": "Learned potentials made this structure. NEP89 quenched the two films, and PET-MAD relaxed them, and then, with every mass set to 25 u, melted the middle of the stack at 5000 K, held it at 3200 K for 4.5 ps, cooled it to 1400 K in 9 ps and then to 100 K, and relaxed it. r²SCAN at 500 eV (PAW, Γ point, dipole correction) then relaxed it for up to 12 steps, towards 0.12 eV/Å. Atoms tagged 0 stayed where the potentials put them, and those tagged 2 moved as one body. The undoped stacks' and crystalline oxides' values were calculated beforehand in the DFT code, with the same PAW files. A threshold shift is the vacuum step of a blank, which is the same stack with a layer of HfO₂, less this stack's.", "check_against_measurements": "This method missed its check: for six elements, differences between mean shifts were 0.32 V off, where 0.25 was allowed and predicting no change gives 0.44. That supports a large change's direction, and not its size. The other quantities are unchecked. No measured shift was compared for Nb. No measured shift was compared for W.", "limits": "There is no silicon channel, gate metal or fixed charge, and the layer was put at the interface by hand. The potentials have no explicit long-range electrostatics. PET-MAD's energies favour large dipoles more than r²SCAN's do, so it probably exaggerates differences between layers. The slab's free faces can set its gap. The melt's height is fixed by an assumed volume for each oxide, which the added thickness mostly repeats.", "note": "This is one small glass. Its step scatters from glass to glass by 0.6 to 1.2 V, depending on the layer, so only the mean of many is a prediction. A state's shares are as the DFT code divides it among the atoms, and another division would give other shares.", "zero_of_the_shifts": "The blank only adds HfO₂ to HfO₂, which should shift nothing, yet its vacuum step lies 0.26 ± 0.05 V from that of the stack with no layer, for an unknown cause. So the zero of these shifts is unsure by about that much, and those from the blank were mostly more negative than the measured ones. This layer's mean shift is negative from the blank and positive from the stack with no layer, so the calculation doesn't show which way it moves a threshold.", "threshold_shift_of_all_cells_V": {"mean": -0.154, "standard_error": 0.077, "cells": 127, "mean_from_the_stack_with_no_layer": 0.11}, "r2SCAN": {"vacuum_step_hafnia_less_silica_eV": -1.252, "slab_gap_eV": 2.176, "highest_filled_state_shares": {"Si": 0.0, "O": 0.95, "Hf": 0.05, "W": 0.0, "Nb": 0.0}, "lowest_empty_state_shares": {"Si": 0.0, "O": 0.38, "Hf": 0.03, "W": 0.57, "Nb": 0.01}, "threshold_shift_V": -0.228, "largest_force_left_eV_per_angstrom": 1.081, "dopants": {"Nb": {"effective_coordination_number": 4.67, "oxygen_bond_angstrom": 1.922, "share_of_its_oxygens_on_Si": 0.0, "share_of_its_oxygens_on_Hf": 1.0}, "W": {"effective_coordination_number": 4.45, "oxygen_bond_angstrom": 1.837, "share_of_its_oxygens_on_Si": 0.26, "share_of_its_oxygens_on_Hf": 0.52}}, "Si_O_Si_bridges": 43, "oxygens_on_one_Si": 10, "O_O_bonds": 0}, "structure_from_the_learned_potentials": {"cell_angstrom": [10.5, 10.5, 31.0], "elements": "Si O Si O O O O O O Si O O Si O O O Si O O O Si O O O Si O O O O O Si O Si Si Si Si Si Si O O O O O Si Si O O O Si O O Si O Si Si O O Si O Si O O O O Si O O O O O Si O O Hf O O O O O O O O Hf Hf O Hf O O Hf O O O O O O O O O Hf Hf Hf Hf Hf Hf Hf O Hf O O O O O Hf Hf Hf Hf O O O Hf O O O Hf O O O Hf O O O O O Hf Hf O O O O Hf O Hf O O O O O W O O O O O W O W O W O O O O O O W Nb O O Nb O O W O O O", "tags": "0010100110000100011111110000010100001110001101101101011001100100011011102112212211121121212121122212121112211112112122112222112222121221121212211111111111111111111111111111111", "positions_angstrom": [[4.132, 8.754, 6.191], [2.688, 8.373, 5.49], [0.21, 7.779, 12.685], [7.721, 10.191, 6.553], [9.765, 10.465, 13.326], [3.812, 10.216, 6.799], [1.936, 1.716, 6.31], [3.807, 2.786, 10.434], [3.717, 8.635, 12.617], [5.612, 3.394, 6.903], [0.353, 2.418, 8.4], [10.269, 0.332, 6.906], [8.254, 7.881, 8.727], [9.528, 2.92, 10.574], [8.756, 3.938, 8.162], [3.432, 5.638, 8.61], [9.342, 2.672, 8.993], [1.358, 1.695, 10.649], [3.206, 5.924, 12.047], [6.096, 2.345, 11.28], [4.016, 7.305, 11.727], [5.647, 4.785, 10.606], [7.12, 3.324, 15.973], [1.376, 6.355, 10.213], [0.407, 1.832, 6.861], [3.043, 1.366, 8.579], [9.001, 9.326, 8.71], [4.945, 4.82, 6.48], [0.233, 7.231, 5.811], [1.247, 8.815, 12.009], [9.237, 6.753, 6.25], [3.608, 7.698, 10.183], [8.638, 3.799, 6.535], [2.546, 6.866, 9.235], [3.883, 5.871, 7.055], [1.753, 7.31, 6.337], [1.662, 5.644, 11.656], [5.951, 2.55, 12.913], [3.219, 0.104, 10.998], [9.83, 2.774, 6.034], [2.514, 5.866, 6.159], [5.71, 3.415, 8.508], [7.189, 1.803, 13.692], [9.969, 3.764, 15.663], [7.04, 8.724, 6.334], [5.964, 4.186, 13.144], [9.616, 2.244, 15.097], [8.46, 1.379, 8.515], [5.322, 3.284, 10.117], [0.249, 2.375, 12.908], [4.424, 7.41, 7.08], [8.092, 7.278, 11.643], [5.634, 8.903, 5.529], [6.187, 5.344, 12.02], [0.443, 2.784, 11.395], [9.16, 6.843, 7.873], [8.917, 5.226, 5.822], [2.871, 1.475, 10.171], [7.589, 7.505, 10.139], [3.354, 1.25, 7.011], [6.888, 8.104, 7.855], [0.854, 6.313, 12.878], [7.098, 3.296, 6.238], [4.581, 2.198, 6.499], [8.854, 0.055, 7.665], [2.052, 0.212, 13.413], [0.516, 0.018, 15.743], [1.863, 7.658, 7.957], [7.762, 5.743, 12.048], [0.277, 3.429, 19.675], [2.572, 9.738, 12.232], [8.114, 7.74, 5.587], [9.202, 1.617, 25.456], [1.247, 4.009, 17.818], [9.296, 6.604, 20.203], [6.393, 1.615, 25.506], [9.203, 5.119, 25.454], [5.286, 5.053, 19.723], [1.463, 3.366, 23.694], [3.958, 8.616, 25.457], [1.7, 6.783, 20.29], [6.804, 0.375, 19.436], [6.653, 9.004, 20.386], [10.497, 10.364, 25.083], [0.283, 8.836, 21.612], [1.888, 3.404, 21.115], [3.953, 1.622, 25.452], [7.854, 4.908, 21.713], [7.83, 1.616, 23.983], [2.95, 5.058, 21.803], [3.994, 6.865, 23.497], [2.113, 2.171, 14.852], [9.209, 8.618, 25.457], [5.482, 5.051, 17.054], [8.02, 9.11, 21.748], [3.95, 5.119, 25.458], [6.392, 5.115, 25.507], [3.988, 3.373, 23.497], [7.24, 5.938, 20.089], [5.247, 6.866, 25.083], [3.808, 6.813, 21.253], [2.582, 5.117, 23.981], [1.583, 10.246, 17.534], [9.587, 1.924, 18.432], [0.162, 6.861, 21.607], [6.713, 3.366, 23.694], [10.5, 6.866, 25.078], [9.647, 3.668, 17.291], [5.913, 7.18, 21.04], [5.285, 2.244, 21.168], [9.499, 0.333, 19.563], [9.239, 3.365, 23.5], [9.357, 3.437, 21.381], [7.447, 5.427, 16.26], [7.83, 5.116, 23.983], [3.159, 10.325, 21.146], [9.242, 10.365, 23.499], [1.143, 5.117, 25.504], [1.023, 4.168, 15.831], [9.723, 10.458, 21.47], [1.143, 1.615, 25.51], [6.399, 8.618, 25.508], [6.716, 10.365, 23.691], [5.242, 3.366, 25.081], [2.877, 8.47, 21.907], [8.134, 3.083, 19.645], [6.718, 6.868, 23.696], [5.25, 10.364, 25.081], [1.466, 10.367, 23.695], [3.993, 10.363, 23.5], [0.982, 1.785, 17.759], [9.243, 6.868, 23.497], [3.829, 3.057, 16.679], [2.585, 8.617, 23.983], [2.579, 1.617, 23.984], [2.66, 1.682, 21.81], [0.334, 4.776, 21.817], [1.469, 6.868, 23.689], [2.932, 5.376, 17.721], [10.493, 3.365, 25.083], [4.939, 9.849, 20.768], [7.834, 8.616, 23.984], [1.15, 8.615, 25.506], [2.909, 3.527, 19.291], [8.765, 7.357, 16.417], [1.296, 4.132, 11.422], [3.229, 0.34, 16.373], [0.398, 0.923, 14.154], [5.68, 2.738, 18.632], [6.82, 6.945, 15.019], [5.718, 1.101, 15.913], [2.283, 10.271, 19.401], [7.895, 1.664, 21.728], [4.589, 4.147, 18.311], [8.979, 4.893, 15.092], [8.134, 8.194, 14.684], [7.89, 5.567, 18.184], [3.703, 1.789, 15.426], [0.013, 8.73, 18.23], [7.624, 8.26, 12.888], [5.509, 6.824, 12.126], [9.64, 7.613, 11.502], [4.607, 2.019, 13.722], [3.904, 7.403, 19.294], [7.364, 1.625, 15.597], [2.313, 7.049, 18.411], [2.331, 8.361, 17.147], [9.926, 8.023, 14.116], [9.419, 7.299, 18.236], [7.715, 9.8, 15.193], [0.439, 6.03, 18.055], [6.683, 1.944, 20.232], [0.073, 1.839, 21.685], [8.302, 1.126, 17.078], [7.596, 7.912, 19.0]]}, "structure_after_r2SCAN": {"cell_angstrom": [10.5, 10.5, 31.0], "elements": "Si O Si O O O O O O Si O O Si O O O Si O O O Si O O O Si O O O O O Si O Si Si Si Si Si Si O O O O O Si Si O O O Si O O Si O Si Si O O Si O Si O O O O Si O O O O O Si O O Hf O O O O O O O O Hf Hf O Hf O O Hf O O O O O O O O O Hf Hf Hf Hf Hf Hf Hf O Hf O O O O O Hf Hf Hf Hf O O O Hf O O O Hf O O O Hf O O O O O Hf Hf O O O O Hf O Hf O O O O O W O O O O O W O W O W O O O O O O W Nb O O Nb O O W O O O", "tags": "0010100110000100011111110000010100001110001101101101011001100100011011102112212211121121212121122212121112211112112122112222112222121221121212211111111111111111111111111111111", "positions_angstrom": [[4.132, 8.754, 6.191], [2.688, 8.373, 5.49], [0.287, 7.92, 12.572], [7.721, 10.191, 6.553], [9.756, 10.65, 13.825], [3.812, 10.216, 6.799], [1.936, 1.716, 6.31], [3.865, 2.875, 10.413], [3.689, 8.695, 12.621], [5.612, 3.394, 6.903], [0.353, 2.418, 8.4], [10.269, 0.332, 6.906], [8.254, 7.881, 8.727], [9.554, 2.963, 10.56], [8.756, 3.938, 8.162], [3.432, 5.638, 8.61], [9.342, 2.672, 8.993], [1.417, 1.782, 10.596], [3.257, 5.97, 12.014], [6.171, 2.451, 11.288], [4.017, 7.387, 11.709], [5.762, 4.881, 10.573], [7.471, 3.76, 15.843], [1.378, 6.353, 10.203], [0.407, 1.832, 6.861], [3.043, 1.366, 8.579], [9.001, 9.326, 8.71], [4.945, 4.82, 6.48], [0.233, 7.231, 5.811], [1.268, 9.012, 11.902], [9.237, 6.753, 6.25], [3.589, 7.743, 10.164], [8.638, 3.799, 6.535], [2.546, 6.866, 9.235], [3.883, 5.871, 7.055], [1.753, 7.31, 6.337], [1.704, 5.697, 11.66], [6.064, 2.7, 12.915], [3.306, 0.243, 11.068], [9.83, 2.774, 6.034], [2.514, 5.866, 6.159], [5.71, 3.415, 8.508], [7.38, 2.082, 13.695], [10.344, 4.266, 15.45], [7.04, 8.724, 6.334], [5.999, 4.335, 13.113], [9.996, 2.699, 15.098], [8.46, 1.379, 8.515], [5.385, 3.372, 10.121], [0.273, 2.33, 12.83], [4.424, 7.41, 7.08], [8.137, 7.456, 11.643], [5.634, 8.903, 5.529], [6.24, 5.491, 11.997], [0.479, 2.83, 11.357], [9.16, 6.843, 7.873], [8.917, 5.226, 5.822], [2.937, 1.559, 10.166], [7.586, 7.557, 10.143], [3.354, 1.25, 7.011], [6.888, 8.104, 7.855], [0.94, 6.474, 12.84], [7.098, 3.296, 6.238], [4.581, 2.198, 6.499], [8.854, 0.055, 7.665], [2.088, 0.295, 13.495], [0.794, 0.514, 15.985], [1.863, 7.658, 7.957], [7.794, 5.948, 12.134], [0.566, 4.207, 19.518], [2.606, 9.872, 12.262], [8.114, 7.74, 5.587], [9.656, 2.491, 25.294], [1.643, 4.636, 17.624], [9.65, 7.31, 20.052], [6.847, 2.489, 25.344], [9.657, 5.994, 25.292], [5.751, 5.553, 19.533], [1.917, 4.24, 23.532], [4.412, 9.49, 25.295], [2.089, 7.69, 20.188], [7.56, 1.042, 19.376], [7.134, 9.587, 20.17], [10.951, 11.238, 24.921], [0.692, 9.621, 21.556], [2.218, 4.226, 21.017], [4.407, 2.496, 25.29], [8.255, 5.692, 21.584], [8.284, 2.491, 23.821], [3.335, 5.929, 21.648], [4.448, 7.739, 23.335], [2.326, 2.516, 14.772], [9.662, 9.492, 25.295], [5.897, 5.471, 16.892], [8.47, 9.927, 21.57], [4.404, 5.994, 25.296], [6.846, 5.989, 25.345], [4.442, 4.247, 23.335], [7.572, 6.551, 19.918], [5.701, 7.74, 24.921], [4.189, 7.708, 21.131], [3.035, 5.991, 23.819], [1.613, 10.983, 17.958], [9.862, 2.705, 18.288], [0.476, 7.649, 21.472], [7.167, 4.241, 23.532], [10.954, 7.74, 24.916], [9.941, 4.359, 17.075], [6.332, 7.835, 20.917], [5.638, 2.301, 21.162], [10.406, 1.064, 19.285], [9.693, 4.239, 23.338], [9.715, 4.222, 21.211], [7.898, 5.836, 16.133], [8.284, 5.991, 23.821], [3.967, 11.308, 21.08], [9.696, 11.239, 23.337], [1.597, 5.991, 25.342], [1.384, 4.719, 15.636], [10.197, 11.233, 21.293], [1.596, 2.489, 25.348], [6.853, 9.492, 25.346], [7.17, 11.239, 23.529], [5.696, 4.241, 24.919], [3.408, 9.448, 21.745], [8.416, 3.772, 19.509], [7.172, 7.742, 23.534], [5.704, 11.239, 24.919], [1.92, 11.241, 23.533], [4.446, 11.237, 23.338], [1.284, 2.571, 17.635], [9.696, 7.742, 23.335], [4.023, 3.566, 16.677], [3.039, 9.492, 23.821], [3.033, 2.491, 23.822], [3.077, 2.586, 21.708], [0.698, 5.605, 21.661], [1.923, 7.742, 23.527], [3.373, 5.962, 17.521], [10.947, 4.239, 24.921], [5.376, 10.328, 20.117], [8.288, 9.491, 23.822], [1.603, 9.489, 25.344], [3.238, 4.247, 19.224], [9.091, 7.827, 16.251], [1.316, 4.184, 11.5], [3.4, 0.888, 16.54], [0.561, 1.16, 14.317], [5.917, 3.199, 18.658], [7.11, 7.315, 14.945], [5.942, 1.628, 16.06], [2.749, 11.253, 19.555], [8.287, 2.528, 21.601], [4.886, 4.746, 18.161], [9.312, 5.321, 14.812], [8.296, 8.652, 14.568], [8.287, 6.12, 18.061], [3.871, 2.192, 15.486], [0.188, 9.321, 18.214], [7.726, 8.6, 12.778], [5.526, 6.953, 12.093], [9.696, 7.701, 11.419], [4.786, 2.116, 13.759], [4.396, 7.812, 19.115], [7.577, 2.021, 15.59], [2.715, 7.657, 18.351], [2.582, 9.169, 17.412], [10.047, 8.229, 13.982], [9.755, 7.812, 18.056], [7.679, 10.152, 15.248], [0.886, 6.652, 17.926], [7.002, 2.523, 20.092], [0.456, 2.658, 21.555], [8.626, 1.64, 17.037], [7.892, 8.465, 18.77]]}, "run_times": ["melt and quench of 2 cells with the learned potential PET-MAD, 64 runs (175 atoms): 2,221 to 6,387 s each on 4 vCPUs (AMD EPYC, Intel Xeon).", "r²SCAN relaxation, 128 runs (175 atoms): 112 to 1,471 s each on 16 vCPUs (AMD EPYC, Intel Xeon).", "HSE06 single point, 4 runs (175 atoms): 628 to 1,194 s each on 16 vCPUs (AMD EPYC, Intel Xeon)."]}